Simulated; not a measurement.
{"subject": "A step of wet etching: the Si–Si bond of SiF–Si under the dimer of a nine-atom cage cut from Si(100) and capped with H, attacked in water by OH⁻, with 3 further water molecules", "context": "The cluster is a free molecule that stands for one site of silicon, with no lattice to hold it. The etchant is met in TMAH, KOH and ammonia baths. Clusters and etchants are crossed systematically, so this needn't be a workable etch, and one step's rate isn't a film's etch rate.", "cluster_smiles": "F[Si:1]12[SiH2][SiH]3[SiH2][SiH]1[SiH2][SiH]([SiH2]3)[SiH2:2]2", "etchant_smiles": "[OH-:3]", "numbered_atoms": "1 is the centre, 2 leaves it, and 3 or an atom like it attacks. Protons on N, O, S and halogens are free to move, so the names are of the starting forms.", "total_charge": -1, "method": {"search": "A learned potential (OrbMol-v2), with a correction for the solvent that we fitted to DFT, searched at random for the complexes, intermediates and saddles, with protons passing directly or by way of the other molecules. It kept only paths on which the named etchant breaks the named bond, though a water may bind the centre too, and which leave the cluster's other bonds whole. So an attack by another of the molecules, on another bond or on a capping group may be faster. Most of that search ran on a quicker network that we taught to copy the potential, which then refined the lowest. All structures are closed shells, so no path by way of radicals, or of the solid's own electrons and holes, was searched.", "structures_and_vibrations": "B3LYP-D4 in PySCF, in a C-PCM continuum of water with SMD's radii (but at least 2 Å for metals), then converged the lowest candidates, followed each saddle downhill to both its ends by relaxations in short steps, and gave the vibrations, by differences of its forces. Its basis is def2-SVP on H to F, and def2-TZVP on heavier atoms without the main groups' f functions, with diffuse functions on N, chalcogens and halogens. Every structure, vibration and energy here is from DFT or beyond. ", "energies": "Final energies are single points by PySCF, in the def2-TZVPD basis with density fitting, in SMD's continuum of water at 25 °C, with SMD18's radii for Br and I and at least 2 Å for each metal. Elements past Kr have def2's scalar-relativistic core potentials, and there is no other relativity, no spin–orbit coupling and no counterpoise correction. The second continuum is C-PCM, with 1.2 times the van der Waals radii (1.32 Å for H, and at least 2.4 Å for metals) and no surface tensions. The values in a vacuum are on the same structures. There most ions with two or more negative charges don't bind their last electrons, which only the basis holds in. CCSD(T) is a composite estimate of its basis limit in a vacuum, with ωB97M-V's solvation energy added: Hartree–Fock in quadruple zeta, MP2's correlation extrapolated from triple and quadruple zeta (both by PySCF), and Psi4's DLPNO-CCSD(T) less its local MP2 in triple zeta, with its normal cut-offs, but for a tight one on pairs and looser ones on triples. The bases are jun-cc-pV(n+d)Z for H, B to F and Al to Cl, cc-pwCVnZ for the d block, and aug-cc-pwCVnZ less its highest diffuse shell for the heavier p block, with core potentials from Cu on. The d block's outer cores and the heavier p block's d shells are correlated, and other cores are frozen. On 14 small reactions of ours, the local approximation was 0.014 eV (0.6% of their mean size) from canonical CCSD(T) on average, and at most 0.04 eV (3%), and bound every complex a little too weakly.", "charges_and_bond_orders": "Charges, Wiberg's bond orders (both in intrinsic atomic orbitals) and frontier levels are ωB97M-V's in SMD. Atoms are numbered by their lines in that point's own structure, and angles are in degrees.", "free_energies": "A free energy adds to each method's energy the zero-point and thermal terms of a rigid rotor and harmonic oscillator, with Grimme's free-rotor entropy for soft modes, at 1 mol/L. Each state is the lowest arrangement that was found for it, with no symmetry number or entropy of conformers, so values are for one bond. Changes of conformer and of hydrogen bonds, the moves of protons away from an intermediate's centre or within the reactants' and products' complexes, and a metal's uptake of water are all taken to be fast.", "barriers_and_rates": "The barrier is the largest rise in free energy along the path, from the separate reactants, their complex, or any intermediate that is reached before that rise's top. B3LYP-D4, with estimated thermal terms, judges which minima off the path are so reached. But where such a minimum seemed deep enough to raise the barrier, and its way in lay within about 30 kJ/mol of that top, ωB97M-V at 25 °C settles it for all methods. Every method's barrier is along the path that is lowest by ωB97M-V, which needn't be its own lowest. Rates are Eyring's, with no tunnelling or recrossing. The continuum is that of pure water at 25 °C at every temperature, which is a rough stand-in for a hot or concentrated bath, and its own entropy is counted in the energy. Bringing molecules together costs a gas's entropy here, so a barrier from the separate reactants probably grows too fast with temperature, by roughly 15 kJ/mol in 100 K, and these rates give no reliable activation energy."}, "known_errors": "These calculations missed their check against measurements, in every method. On 31 measured rates of molecules in water, ωB97M-V's barriers are 13 kJ/mol (17%) off on average, which is over a hundredfold in rate. It orders 49 of 53 clearly different pairs of molecules' rates rightly, but its differences are about as far off as the measured ones are large. Against 19 etch rates of Si, Ge and their compounds, each taken as one site's barrier, it's 27 kJ/mol (30%) off, and orders only 16 of 21 clear pairs rightly, so it doesn't predict selectivities. Its 22 activation energies are 30 kJ/mol (51%) too low on average. No molecule tested an oxidation, fluoride's attack on Si, or any bond of Si or Ge but Si–O, and nothing tested HfO₂, ZrO₂, a low-k film or any III–V compound but AlN. For Si–Si and Si–H bonds, ωB97M-V's barriers are 4 kJ/mol (5%) off on average against five etch rates of silicon, in baths with no oxidant. Water's own path also runs in such a bath, so a barrier above water's doesn't mean that this etchant slows the step. In our own tests, three new searches in place of the one, with an earlier and less thorough way of following them up, moved 102 barriers by 4 kJ/mol (6%) on average, 13 of them by over 10, and by at most 26. Converging and vibrating the structures again in a triple-zeta basis on every atom moved 21 smaller cases' barriers by 1.2 kJ/mol (1.4%) on average, and by at most 4. The forces leave out the grid's response. Adding it, on a finer grid, moved 34 structures' free energies by 0.3 kJ/mol on average (0.4% of a typical barrier), and by at most 3.", "separate_reactants": {"about": "The zero of every level is the cluster alone at 1 mol/L, and the etchant together with its waters at 1 mol/L, each in the continuum.", "cluster": {"centre": "Si2", "centre's_charge": 0.6, "centre's_neighbours": [{"atoms": "Si2–Si10", "group": "SiH₂(Si), which leaves", "length_ang": 2.354, "bond_order": 0.96, "charge": 0.2}, {"atoms": "Si2–F1", "group": "F", "length_ang": 1.648, "bond_order": 0.6, "charge": -0.58, "hydrogen_bonds_accepted": 0, "angle_from_the_leaving_atom": 113}, {"atoms": "Si2–Si3", "group": "SiH₂(Si)", "length_ang": 2.354, "bond_order": 0.96, "charge": 0.2, "angle_from_the_leaving_atom": 107}, {"atoms": "Si2–Si8", "group": "SiH(Si)(Si)", "length_ang": 2.38, "bond_order": 0.94, "charge": 0.01, "angle_from_the_leaving_atom": 106}], "highest_filled_eV": -8.915, "lowest_empty_eV": -0.143}, "etchant_with_its_waters": {"molecules": "OH⁻ + 3 H₂O", "highest_filled_eV": -9.85}}, "mechanism": "associative: the centre takes a new group, and the bond breaks afterwards", "lowest_path_found": [{"point": "the reactants' complex", "molecules": "Si₉H₁₃F + OH⁻ + 3 H₂O", "free_energy_at_25_C_kJ_per_mol": {"ωB97M-V": 34.0, "PBE0-D3(BJ)": 35.1, "r²SCAN-D4": 32.4, "LC-ωPBE-D3(BJ)": 36.8, "ωB97M-V in C-PCM": 41.8}, "energy_without_thermal_terms_by_ωB97M-V_kJ_per_mol": -25.2, "centre": "Si2", "centre's_charge": 0.57, "centre's_neighbours": [{"atoms": "Si2–Si10", "group": "SiH₂(Si), which leaves", "length_ang": 2.352, "bond_order": 0.97, "charge": 0.21}, {"atoms": "Si2–F1", "group": "F", "length_ang": 1.656, "bond_order": 0.59, "charge": -0.57, "hydrogen_bonds_accepted": 0, "angle_from_the_leaving_atom": 113}, {"atoms": "Si2–Si3", "group": "SiH₂(Si)", "length_ang": 2.352, "bond_order": 0.96, "charge": 0.21, "angle_from_the_leaving_atom": 108}, {"atoms": "Si2–Si6", "group": "SiH(Si)(Si)", "length_ang": 2.38, "bond_order": 0.94, "charge": 0.02, "angle_from_the_leaving_atom": 106}]}, {"point": "saddle 1", "what": "Between the two ends of its descents, Si2–O12 forms and H30 moves from O12 to O13.", "unstable_mode_per_cm": "810i", "that_mode_mostly_changes": ["O12–H30", "O13–H30"], "free_energy_at_25_C_kJ_per_mol": {"ωB97M-V": 38.2, "PBE0-D3(BJ)": 42.4, "r²SCAN-D4": 33.2, "LC-ωPBE-D3(BJ)": 43.6, "ωB97M-V in C-PCM": 37.6}, "energy_without_thermal_terms_by_ωB97M-V_kJ_per_mol": -18.7, "centre": "Si2", "centre's_charge": 0.63, "centre's_neighbours": [{"atoms": "Si2–Si10", "group": "SiH₂(Si), which leaves", "length_ang": 2.35, "bond_order": 0.96, "charge": 0.21}, {"atoms": "Si2–F1", "group": "F", "length_ang": 1.645, "bond_order": 0.6, "charge": -0.58, "hydrogen_bonds_accepted": 0, "angle_from_the_leaving_atom": 116}, {"atoms": "Si2–Si3", "group": "SiH₂(Si)", "length_ang": 2.366, "bond_order": 0.93, "charge": 0.17, "angle_from_the_leaving_atom": 103}, {"atoms": "Si2–Si6", "group": "SiH(Si)(Si)", "length_ang": 2.364, "bond_order": 0.94, "charge": 0.04, "angle_from_the_leaving_atom": 108}, {"atoms": "Si2–O12", "group": "OH", "length_ang": 2.886, "bond_order": 0.05, "charge": -0.87, "hydrogen_bonds_accepted": 2, "angle_from_the_leaving_atom": 77}], "other_changing_bonds": [{"atoms": "O12–H30", "length_ang": 1.234, "bond_order": 0.42}, {"atoms": "O13–H30", "length_ang": 1.195, "bond_order": 0.45}]}, {"point": "intermediate 1", "what": "an adduct", "molecules": "Si₉H₁₄OF⁻ + 3 H₂O", "free_energy_at_25_C_kJ_per_mol": {"ωB97M-V": -27.2, "PBE0-D3(BJ)": -17.9, "r²SCAN-D4": -22.7, "LC-ωPBE-D3(BJ)": -15.4, "ωB97M-V in C-PCM": -29.9}, "energy_without_thermal_terms_by_ωB97M-V_kJ_per_mol": -101.0, "centre": "Si2", "centre's_charge": 0.81, "centre's_neighbours": [{"atoms": "Si2–Si10", "group": "SiH₂(Si), which leaves", "length_ang": 2.471, "bond_order": 0.78, "charge": 0.05}, {"atoms": "Si2–F1", "group": "F", "length_ang": 1.842, "bond_order": 0.34, "charge": -0.65, "hydrogen_bonds_accepted": 1, "angle_from_the_leaving_atom": 176}, {"atoms": "Si2–Si3", "group": "SiH₂(Si)", "length_ang": 2.369, "bond_order": 0.91, "charge": 0.17, "angle_from_the_leaving_atom": 92}, {"atoms": "Si2–Si6", "group": "SiH(Si)(Si)", "length_ang": 2.389, "bond_order": 0.88, "charge": -0.03, "angle_from_the_leaving_atom": 96}, {"atoms": "Si2–O11", "group": "OH", "length_ang": 1.716, "bond_order": 0.67, "charge": -0.86, "hydrogen_bonds_accepted": 1, "angle_from_the_leaving_atom": 89}]}, {"point": "saddle 2", "what": "Between the two ends of its descents, Si2–Si10 breaks.", "unstable_mode_per_cm": "79i", "that_mode_mostly_changes": ["Si2–Si10"], "free_energy_at_25_C_kJ_per_mol": {"ωB97M-V": -5.3, "PBE0-D3(BJ)": 6.7, "r²SCAN-D4": 3.1, "LC-ωPBE-D3(BJ)": 19.0, "ωB97M-V in C-PCM": -12.7}, "energy_without_thermal_terms_by_ωB97M-V_kJ_per_mol": -70.0, "centre": "Si2", "centre's_charge": 1.08, "centre's_neighbours": [{"atoms": "Si2–Si10", "group": "SiH₂(Si), which leaves", "length_ang": 3.44, "bond_order": 0.16, "charge": -0.31}, {"atoms": "Si2–F1", "group": "F", "length_ang": 1.658, "bond_order": 0.57, "charge": -0.6, "hydrogen_bonds_accepted": 0, "angle_from_the_leaving_atom": 168}, {"atoms": "Si2–Si3", "group": "SiH₂(Si)", "length_ang": 2.359, "bond_order": 0.93, "charge": 0.17, "angle_from_the_leaving_atom": 78}, {"atoms": "Si2–Si6", "group": "SiH(Si)(Si)", "length_ang": 2.363, "bond_order": 0.92, "charge": -0.04, "angle_from_the_leaving_atom": 89}, {"atoms": "Si2–O13", "group": "OH", "length_ang": 1.677, "bond_order": 0.7, "charge": -0.85, "hydrogen_bonds_accepted": 2, "angle_from_the_leaving_atom": 72}]}, {"point": "intermediate 2", "what": "an intermediate with the bond broken and a new group on the centre", "molecules": "Si₉H₁₄OF⁻ + 3 H₂O", "free_energy_at_25_C_kJ_per_mol": {"ωB97M-V": -15.8, "PBE0-D3(BJ)": -3.9, "r²SCAN-D4": -11.9, "LC-ωPBE-D3(BJ)": 11.8, "ωB97M-V in C-PCM": -23.4}, "energy_without_thermal_terms_by_ωB97M-V_kJ_per_mol": -81.1, "centre": "Si2", "centre's_charge": 1.15, "centre's_neighbours": [{"atoms": "Si2–Si10", "group": "SiH₂(Si), which leaves", "length_ang": 4.5, "bond_order": 0, "charge": -0.34}, {"atoms": "Si2–F1", "group": "F", "length_ang": 1.648, "bond_order": 0.59, "charge": -0.6, "hydrogen_bonds_accepted": 0, "angle_from_the_leaving_atom": 167}, {"atoms": "Si2–Si3", "group": "SiH₂(Si)", "length_ang": 2.373, "bond_order": 0.92, "charge": 0.15, "angle_from_the_leaving_atom": 70}, {"atoms": "Si2–Si6", "group": "SiH(Si)(Si)", "length_ang": 2.352, "bond_order": 0.93, "charge": -0.04, "angle_from_the_leaving_atom": 88}, {"atoms": "Si2–O13", "group": "OH", "length_ang": 1.638, "bond_order": 0.81, "charge": -0.89, "hydrogen_bonds_accepted": 1, "angle_from_the_leaving_atom": 67}]}, {"point": "saddle 3", "what": "Between the two ends of its descents, H31 moves from O13 to Si10.", "unstable_mode_per_cm": "936i", "that_mode_mostly_changes": ["O13–H31", "Si10–H31"], "free_energy_at_25_C_kJ_per_mol": {"ωB97M-V": -4.3, "PBE0-D3(BJ)": 1.3, "r²SCAN-D4": -11.2, "LC-ωPBE-D3(BJ)": 13.8, "ωB97M-V in C-PCM": -10.8}, "energy_without_thermal_terms_by_ωB97M-V_kJ_per_mol": -59.0, "centre": "Si2", "centre's_charge": 1.16, "centre's_neighbours": [{"atoms": "Si2–Si10", "group": "SiH₂(Si), which leaves", "length_ang": 3.909, "bond_order": 0, "charge": -0.14}, {"atoms": "Si2–F1", "group": "F", "length_ang": 1.643, "bond_order": 0.61, "charge": -0.59, "hydrogen_bonds_accepted": 0, "angle_from_the_leaving_atom": 153}, {"atoms": "Si2–Si3", "group": "SiH₂(Si)", "length_ang": 2.378, "bond_order": 0.91, "charge": 0.14, "angle_from_the_leaving_atom": 80}, {"atoms": "Si2–Si6", "group": "SiH(Si)(Si)", "length_ang": 2.367, "bond_order": 0.9, "charge": -0.06, "angle_from_the_leaving_atom": 94}, {"atoms": "Si2–O13", "group": "OH", "length_ang": 1.632, "bond_order": 0.81, "charge": -0.92, "hydrogen_bonds_accepted": 2, "angle_from_the_leaving_atom": 48}], "other_changing_bonds": [{"atoms": "Si10–H31", "length_ang": 1.891, "bond_order": 0.47}, {"atoms": "O13–H31", "length_ang": 1.19, "bond_order": 0.43}]}, {"point": "the products' complex", "molecules": "Si₉H₁₄OF⁻ + 3 H₂O", "free_energy_at_25_C_kJ_per_mol": {"ωB97M-V": -113.8, "PBE0-D3(BJ)": -92.0, "r²SCAN-D4": -109.2, "LC-ωPBE-D3(BJ)": -97.7, "ωB97M-V in C-PCM": -113.5}, "energy_without_thermal_terms_by_ωB97M-V_kJ_per_mol": -175.0, "centre": "Si2", "centre's_charge": 1.18, "centre's_neighbours": [{"atoms": "Si2–Si10", "group": "SiH₃(Si), which leaves", "length_ang": 4.489, "bond_order": 0, "charge": 0.4}, {"atoms": "Si2–F1", "group": "F", "length_ang": 1.662, "bond_order": 0.55, "charge": -0.61, "hydrogen_bonds_accepted": 0}, {"atoms": "Si2–Si3", "group": "SiH₂(Si)", "length_ang": 2.389, "bond_order": 0.88, "charge": 0.11}, {"atoms": "Si2–Si6", "group": "SiH(Si)(Si)", "length_ang": 2.377, "bond_order": 0.87, "charge": -0.07}, {"atoms": "Si2–O12", "group": "O", "length_ang": 1.585, "bond_order": 1.02, "charge": -1.05, "hydrogen_bonds_accepted": 2}], "imaginary_modes_counted_as_real_per_cm": ["18i"]}], "barrier": {"at_25_C_kJ_per_mol": {"ωB97M-V": 38.2, "PBE0-D3(BJ)": 42.4, "r²SCAN-D4": 33.2, "LC-ωPBE-D3(BJ)": 43.6, "ωB97M-V in C-PCM": 41.8}, "range_over_the_methods_kJ_per_mol": 10.4, "that_range_as_percent_of_ωB97M-V's_barrier": 27, "by_ωB97M-V_it_runs": "from the separate reactants to saddle 1", "its_parts_by_ωB97M-V_kJ_per_mol": {"energy_in_a_vacuum": -71.6, "the_continuum": 52.9, "zero_point_energy": 0.5, "thermal_enthalpy": -0.9, "minus_T_times_entropy": 57.3}, "the_same_rise_by_the_structures'_B3LYP-D4_kJ_per_mol": 44.1}, "rates": [{"celsius": 25, "barrier_by_ωB97M-V_kJ_per_mol": 38.2, "log10_of_the_rate_per_second_with_1_mol_per_L_of_etchant": {"ωB97M-V": 6.1, "PBE0-D3(BJ)": 5.4, "r²SCAN-D4": 7.0, "LC-ωPBE-D3(BJ)": 5.2, "ωB97M-V in C-PCM": 5.5}, "log10_of_the_dilute_rate_constant_from_the_separate_reactants_by_ωB97M-V_L_per_mol_s": 6.1}, {"celsius": 80, "barrier_by_ωB97M-V_kJ_per_mol": 49.0, "log10_of_the_rate_per_second_with_1_mol_per_L_of_etchant": {"ωB97M-V": 5.6, "PBE0-D3(BJ)": 5.0, "r²SCAN-D4": 6.4, "LC-ωPBE-D3(BJ)": 4.8, "ωB97M-V in C-PCM": 5.2}}], "net_reaction": {"about": "That bond's reaction with the neutral reagent, between separate molecules in the continuum with no explicit water, each at 1 mol/L but for water, which is pure. Against eight measured equilibria, ωB97M-V's net reactions are 28 kJ/mol (109%) too favourable for the four in which HF replaces a borate's OH, and 6 (47%) off on average for the rest.", "smiles": "F[Si]12[SiH2][SiH]3[SiH2][SiH]([SiH2][SiH]1[SiH2]3)[SiH2]2 + O >> O[Si]1(F)[SiH2][SiH]2[SiH2][SiH]([SiH3])[SiH2][SiH]1[SiH2]2", "free_energy_at_25_C_kJ_per_mol": {"ωB97M-V": -74.4, "PBE0-D3(BJ)": -53.9, "r²SCAN-D4": -68.5, "LC-ωPBE-D3(BJ)": -62.4, "CCSD(T)": -64.4, "ωB97M-V in C-PCM": -77.4}, "energy_without_thermal_terms_by_ωB97M-V_kJ_per_mol": -98.8}, "starts_in_the_search": 8253, "series": ["A bond under the dimer of a nine-atom cage cut from Si(100) and capped with H, in which what changes is the centre's groups", "Si–Si bonds of a centre with F in cages cut from silicon, in which what changes is the site", "SiF–Si under the dimer of a nine-atom cage cut from Si(100) and capped with H with each etchant"], "structures_ang": {"the separate cluster": ["F -3.486 -0.109 1.124", "Si -1.876 0.014 0.792", "Si -1.090 2.230 0.892", "Si 0.781 2.036 -0.520", "Si 2.333 0.536 0.418", "Si 1.352 -1.550 0.894", "Si 0.312 -2.392 -1.038", "Si -1.350 -0.764 -1.395", "Si -0.238 1.053 -2.395", "Si -0.539 -1.249 2.261", "H -2.074 3.180 0.304", "H -0.768 2.658 2.279", "H 1.432 3.346 -0.802", "H 3.463 0.340 -0.533", "H 2.888 1.119 1.672", "H 2.357 -2.471 1.492", "H 1.226 -2.518 -2.205", "H -0.282 -3.726 -0.752", "H -2.542 -1.249 -2.143", "H -1.198 2.011 -3.009", "H 0.725 0.611 -3.438", "H -0.264 -0.537 3.537", "H -1.161 -2.568 2.563"], "the reactants' complex": ["F 0.001 1.503 -2.032", "Si 0.174 0.920 -0.491", "Si 1.685 -0.879 -0.376", "Si 2.324 -0.687 1.880", "Si 2.948 1.578 1.914", "Si 1.035 2.581 0.980", "Si -0.536 2.655 2.731", "Si -1.309 0.436 2.728", "Si 0.458 -1.018 3.274", "Si -1.866 0.228 0.451", "O -1.519 -3.586 -1.635", "O -1.526 -1.814 -3.543", "O 0.791 -0.689 -4.010", "O -2.655 0.523 -3.204", "H 2.867 -0.644 -1.249", "H 1.068 -2.184 -0.725", "H 3.422 -1.621 2.253", "H 4.147 1.784 1.056", "H 3.240 2.102 3.275", "H 1.280 3.884 0.306", "H 0.086 3.075 4.016", "H -1.658 3.582 2.420", "H -2.469 0.203 3.632", "H -0.006 -2.428 3.150", "H 0.858 -0.793 4.690", "H -2.269 -1.138 0.037", "H -2.956 1.189 0.128", "H -0.711 -3.408 -1.132", "H -1.844 -2.216 -4.365", "H -1.514 -2.895 -2.385", "H -0.104 -1.138 -3.839", "H 0.699 0.187 -3.607", "H -2.233 -0.391 -3.342", "H -1.907 1.099 -2.986"], "saddle 1": ["F -2.134 -0.068 -1.019", "Si -0.671 0.550 -0.593", "Si -0.071 2.217 -2.161", "Si 2.267 2.204 -1.887", "Si 2.655 -0.092 -2.195", "Si 1.108 -1.005 -0.668", "Si 2.163 -0.787 1.419", "Si 1.724 1.467 1.904", "Si 2.849 2.792 0.316", "Si -0.577 1.681 1.465", "O -4.468 -2.743 -0.248", "O -1.245 -1.540 1.314", "O -1.939 -3.472 0.020", "O -3.785 -0.868 1.816", "H -0.696 3.543 -1.902", "H -0.382 1.825 -3.566", "H 2.985 3.084 -2.852", "H 4.059 -0.500 -1.915", "H 2.343 -0.460 -3.606", "H 0.695 -2.387 -1.025", "H 3.625 -1.061 1.331", "H 1.590 -1.684 2.459", "H 2.114 1.885 3.280", "H 4.322 2.636 0.486", "H 2.521 4.226 0.552", "H -1.420 1.134 2.556", "H -0.929 3.119 1.287", "H -4.183 -1.450 1.135", "H -0.671 -1.823 2.039", "H -1.547 -2.538 0.655", "H -1.414 -3.489 -0.793", "H -3.504 -3.039 -0.226", "H -2.809 -1.062 1.716", "H -4.575 -2.295 -1.099"], "intermediate 1": ["F -1.996 1.440 0.665", "Si -0.361 1.177 -0.142", "Si -1.435 1.275 -2.251", "Si -1.599 -1.006 -2.826", "Si -2.112 -2.007 -0.767", "Si -0.475 -1.077 0.643", "Si 1.481 -2.277 0.152", "Si 2.115 -1.257 -1.863", "Si 0.515 -1.779 -3.497", "Si 1.872 0.982 -1.181", "O 0.210 2.498 0.792", "O 0.129 0.497 4.374", "O 1.973 1.690 2.739", "O -2.239 1.643 3.391", "H -2.807 1.866 -2.255", "H -0.655 2.001 -3.296", "H -2.606 -1.286 -3.893", "H -2.090 -3.497 -0.829", "H -3.483 -1.604 -0.335", "H -0.882 -1.207 2.073", "H 2.541 -2.059 1.180", "H 1.251 -3.748 0.065", "H 3.470 -1.678 -2.332", "H 0.465 -3.250 -3.743", "H 0.888 -1.139 -4.792", "H 2.144 1.891 -2.343", "H 3.028 1.219 -0.253", "H -1.413 1.236 3.737", "H 0.097 -0.430 4.091", "H 0.829 0.908 3.807", "H 2.403 2.463 3.134", "H 1.404 2.051 2.015", "H -0.488 2.915 1.323", "H -2.171 1.548 2.418"], "saddle 2": ["F 0.504 -2.321 -0.858", "Si -0.078 -0.806 -0.523", "Si 0.314 0.414 -2.503", "Si 2.122 1.799 -1.892", "Si 3.223 0.517 -0.256", "Si 1.436 -0.095 1.147", "Si 0.846 1.815 2.372", "Si -0.113 3.332 0.867", "Si 1.438 3.778 -0.834", "Si -1.901 2.065 0.000", "O -1.812 -5.248 0.529", "O -2.809 -3.496 -1.451", "O -1.636 -1.260 -0.100", "O -1.736 -2.989 2.102", "H -0.851 1.147 -3.058", "H 0.795 -0.529 -3.559", "H 2.991 2.093 -3.069", "H 3.871 -0.683 -0.857", "H 4.275 1.299 0.452", "H 1.783 -1.256 2.019", "H -0.160 1.432 3.407", "H 2.055 2.291 3.109", "H -0.343 4.629 1.586", "H 0.824 4.685 -1.849", "H 2.665 4.469 -0.338", "H -2.402 2.991 -1.094", "H -2.926 2.395 1.075", "H -0.909 -5.535 0.327", "H -2.478 -4.184 -0.834", "H -2.469 -2.666 -1.061", "H -2.164 -0.435 0.016", "H -1.732 -2.326 1.376", "H -0.917 -2.824 2.593", "H -1.706 -4.495 1.160"], "intermediate 2": ["F 1.751 1.960 -2.633", "Si 1.048 1.116 -1.404", "Si -0.102 2.749 -0.124", "Si -2.362 2.370 -0.672", "Si -2.266 1.312 -2.772", "Si -0.556 -0.263 -2.434", "Si -1.366 -1.910 -0.969", "Si -2.038 -1.093 1.133", "Si -3.352 0.826 0.790", "Si -0.185 -0.650 2.546", "O 2.724 -2.395 -0.401", "O 2.816 0.643 1.844", "O 2.269 0.311 -0.668", "O 4.081 -1.835 1.943", "H 0.169 2.685 1.334", "H 0.316 4.092 -0.622", "H -3.130 3.648 -0.713", "H -3.566 0.682 -3.130", "H -1.904 2.268 -3.857", "H -0.038 -0.850 -3.703", "H -2.481 -2.599 -1.686", "H -0.294 -2.937 -0.792", "H -3.035 -2.121 1.593", "H -4.696 0.496 0.226", "H -3.604 1.504 2.097", "H 0.043 -2.121 2.894", "H -1.044 -0.316 3.765", "H 2.524 0.523 0.293", "H 3.356 -0.173 1.977", "H 1.897 0.365 2.130", "H 2.485 -1.458 -0.587", "H 1.876 -2.841 -0.252", "H 5.029 -1.859 1.743", "H 3.635 -2.126 1.110"], "saddle 3": ["F 1.800 -2.319 -1.432", "Si 0.959 -1.005 -0.915", "Si 1.049 0.628 -2.641", "Si 2.031 2.500 -1.610", "Si 3.479 1.527 -0.032", "Si 2.088 -0.089 0.954", "Si 0.528 1.068 2.283", "Si -0.909 2.395 0.975", "Si 0.422 3.732 -0.425", "Si -2.357 0.944 -0.217", "O -2.943 -4.448 0.942", "O -1.957 -3.696 -1.622", "O -0.557 -1.512 -0.586", "O -1.020 -2.707 1.828", "H -0.292 0.922 -3.213", "H 1.929 0.139 -3.741", "H 2.743 3.370 -2.590", "H 4.652 0.897 -0.701", "H 3.990 2.522 0.950", "H 2.834 -1.109 1.745", "H -0.277 0.071 3.050", "H 1.284 1.872 3.288", "H -1.564 3.356 1.922", "H -0.441 4.462 -1.399", "H 1.147 4.770 0.366", "H -2.917 1.853 -1.286", "H -3.516 0.870 0.751", "H -2.691 -5.340 1.223", "H -1.430 -2.922 -1.326", "H -2.346 -4.040 -0.789", "H -1.342 -0.619 -0.537", "H -0.835 -2.246 0.973", "H -1.262 -1.999 2.445", "H -2.278 -3.849 1.364"], "the products' complex": ["F -0.155 3.624 0.839", "Si -0.293 2.003 0.497", "Si 1.223 1.027 2.064", "Si 3.140 0.480 0.807", "Si 3.054 1.941 -1.035", "Si 0.780 1.844 -1.618", "Si 0.449 -0.230 -2.659", "Si 0.967 -2.029 -1.238", "Si 2.975 -1.693 -0.062", "Si -0.805 -2.449 0.240", "O -2.834 0.379 2.709", "O -1.807 1.541 0.584", "O -3.345 0.390 -1.204", "O -4.586 -0.952 0.935", "H 1.603 2.021 3.110", "H 0.682 -0.171 2.761", "H 4.403 0.602 1.589", "H 3.967 1.511 -2.130", "H 3.439 3.323 -0.633", "H 0.384 2.937 -2.555", "H 1.309 -0.318 -3.873", "H -0.965 -0.377 -3.110", "H 1.121 -3.255 -2.076", "H 3.070 -2.702 1.031", "H 4.118 -1.933 -0.990", "H -1.030 -1.304 1.149", "H -2.054 -2.708 -0.523", "H -2.169 -0.255 3.014", "H -2.402 0.840 1.925", "H -4.027 -0.553 1.638", "H -2.701 0.836 -0.573", "H -2.799 -0.156 -1.788", "H -4.211 -0.564 0.112", "H -0.501 -3.651 1.063"]}, "run_times": ["search by a learned potential (OrbMol-v2) plus a model of solvation (34 atoms): 787 s on 32 vCPUs (AMD EPYC).", "convergence of saddles, with the descents to their ends, by B3LYP-D4 in C-PCM water, in PySCF, 3 runs (34 atoms): 1,293 to 2,282 s each on 16 vCPUs (AMD EPYC).", "relaxation of the lowest candidates by B3LYP-D4 in C-PCM water, in PySCF, 6 runs (23 to 34 atoms): 75 to 948 s each on 16 vCPUs (AMD EPYC, Intel Xeon).", "vibrations by B3LYP-D4 in C-PCM water, in PySCF, 16 runs (23 to 34 atoms): 450 to 1,634 s each on 32 vCPUs (AMD EPYC, Intel Xeon).", "search by a learned potential (OrbMol-v2) plus a model of solvation, 3 runs (11 to 26 atoms): 33 to 572 s each on 16 vCPUs (AMD EPYC).", "relaxation of the lowest candidates by B3LYP-D4 in C-PCM water, in PySCF, 2 runs (3 to 11 atoms): 17 to 108 s each on 4 vCPUs (AMD EPYC).", "vibrations by B3LYP-D4 in C-PCM water, in PySCF, 2 runs (3 to 11 atoms): 7 to 101 s each on 4 vCPUs (AMD EPYC).", "search by a learned potential (OrbMol-v2) plus a model of solvation (3 atoms): 10 s on 4 vCPUs (AMD EPYC).", "def2-TZVPD single points in PySCF, in four functionals in SMD water, and in ωB97M-V also in C-PCM and a vacuum, 8 runs (26 to 34 atoms): 496 to 1,417 s each on 8 vCPUs (AMD EPYC, Intel Xeon).", "def2-TZVPD single points in PySCF, in four functionals in SMD water, and in ωB97M-V also in C-PCM and a vacuum, 3 runs (3 to 23 atoms): 18 to 655 s each on 4 vCPUs (AMD EPYC, Intel Xeon)."]}